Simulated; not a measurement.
{"material": "amorphous W₅₀B₄₀Ti₁₀", "nominal_atomic_percent": {"B": 40.0, "Ti": 10.0, "W": 50.0}, "how_its_cells_were_made": "The learned potential PET-MAD-S 1.6 cooled 6 melts of about 100 atoms (starting temperature 4400 to 4500 K) at 120 K/ps, with its pressure corrected to DFT's, to 45% of their starting temperature, and then to 300 K in a few ps. VASP, in r²SCAN at one k-point, without spin, then relaxed each glass's atoms and volume at 0 K. So fast a quench leaves more disorder than a real glass has, and the composition may really crystallise or unmix.", "cell": "Number 4 of 6. One cell's values scatter about the glass's.", "atoms_in_the_cell": {"B": 40, "Ti": 10, "W": 50}, "structure": {"method": "A learned potential's quench, relaxed in r²SCAN by VASP.", "cubic_cell_side_angstrom": 10.669, "positions_angstrom": {"B": [[2.51, 3.19, 3.97], [8.85, 0.86, 6.02], [2.05, 4.82, 0.59], [1.29, 1.82, 3.94], [4.68, 5.78, 4.24], [5.57, 9.38, 7.49], [2.9, 9.28, 3.91], [7.15, 2.26, 8.47], [1.88, 0.44, 9.26], [6.59, 3.83, 7.96], [3.91, 3.59, 6.75], [6.12, 8.66, 4.51], [9.37, 8.69, 0.5], [7.46, 4.25, 1.68], [2.82, 4.44, 5.24], [1.21, 8.8, 4.16], [5.83, 1.36, 4.46], [4.96, 7.18, 5.29], [2.32, 0.68, 7.52], [8.37, 1.26, 7.66], [7.26, 9.39, 8.2], [8.98, 7.09, 7.13], [9.7, 3.47, 3.6], [5.63, 7.06, 0.89], [2.53, 4.88, 9.6], [5.97, 0.67, 0.63], [1.94, 8.45, 8.63], [10.63, 4.78, 7.21], [0.66, 3.28, 7.6], [5.37, 2.63, 8.18], [9.6, 5.75, 8.31], [3.76, 2.99, 2.54], [10.51, 1.62, 2.89], [5.89, 5.66, 10.48], [3.66, 9.88, 2.32], [9.62, 6.97, 0.75], [7.54, 1.07, 1.33], [0.84, 6.59, 3.53], [8.63, 10.42, 8.69], [3.44, 8.05, 9.53]], "Ti": [[3.73, 1.13, 0.8], [2.04, 2.31, 6.01], [2.91, 2.49, 8.75], [0.04, 1.05, 7.82], [0.65, 4.77, 4.79], [8.96, 5.82, 2.91], [2.89, 5.22, 2.93], [8.59, 5.23, 5.98], [5.98, 2.39, 2.3], [6.57, 3.32, 10.35]], "W": [[1.01, 6.73, 10.07], [4.73, 3.42, 4.6], [6.02, 10.36, 2.84], [4.87, 9.2, 0.52], [5.58, 5.16, 2.13], [4.43, 1.26, 6.55], [3.97, 3.81, 0.44], [8.9, 5.1, 10.61], [8.25, 1.26, 3.76], [9.39, 10.56, 1.69], [6.9, 6.55, 4.21], [8.8, 7.75, 9.23], [4.73, 7.73, 2.97], [1.58, 9.42, 6.47], [9.86, 2.79, 5.72], [10.4, 8.25, 2.4], [0.55, 7.1, 7.46], [1.47, 10.56, 2.55], [9.11, 2.9, 1.58], [5.8, 7.76, 9.26], [6.92, 7.76, 6.57], [3.69, 10.0, 8.51], [7.51, 9.85, 10.6], [0.51, 3.77, 9.91], [6.9, 10.42, 5.83], [4.64, 4.84, 8.68], [3.57, 1.05, 3.75], [10.6, 9.66, 9.57], [4.38, 9.43, 5.51], [10.49, 10.65, 4.66], [8.22, 8.95, 3.9], [0.37, 5.38, 1.72], [2.57, 7.06, 5.0], [7.44, 3.83, 4.04], [3.62, 6.49, 0.34], [2.2, 9.37, 0.13], [7.56, 7.76, 1.53], [8.93, 3.54, 8.21], [10.08, 7.57, 5.09], [5.65, 5.25, 6.32], [9.28, 9.36, 6.88], [7.31, 5.75, 8.52], [6.98, 2.43, 6.23], [0.67, 1.22, 0.26], [5.95, 0.49, 8.9], [8.77, 1.54, 9.92], [3.86, 7.49, 7.32], [2.26, 7.86, 2.23], [1.59, 2.93, 1.93], [2.21, 4.99, 7.34]]}}, "density": {"method": "The volume that VASP's r²SCAN gave after the learned potential's quench.", "known_error": "Against 31 measured amorphous metals it was 3% high on average, and its root-mean-square error in a change was 9%.", "g_per_cm3": 13.8}, "resistivity": {"method": "Calculated by the Kubo–Greenwood formula, in r²SCAN without spin, by our plane-wave PAW DFT code, at 500 eV on a shifted 3×3×3 mesh. The formula's delta function is broadened to a half-width of 0.1 eV at 1/e of its height. The conductivity is averaged over the axes. The structure is VASP's relaxed one, with no thermal motion, so the temperature enters only by the Fermi function. Spin–orbit coupling, localisation beyond the cell, and a real sample's impurities, voids and surfaces are left out.", "known_error": "It narrowly missed our bar on 93 measured amorphous metals with under 40% of Mn, Fe and Co. It was about 10% low on average, and the root-mean-square error of the logarithm was 26% (32% among films), against 53% for one constant. By a split made afterwards, the 71 that are based on transition metals give 21% against 28%, with 83% of clearly different pairs in the right order, where our bar is 85%. All ten that measure over 300 µΩ cm came out at 0.4 to 0.7 of that. Only one of the 93 held nitrogen, and none was a boride or phosphide of an early transition metal.", "at_300_k_microohm_cm": 160.0, "at_other_broadenings_microohm_cm": {"0.05 eV": 152.0, "0.2 eV": 166.0, "0.4 eV": 162.0}, "notes_on_the_results": {"cautions": ["Among the checked alloys that were calculated at 100 to 200 µΩ cm, one constant did as well as this method (22%), so a small difference from another such alloy may not be real."]}}, "density_of_states": {"method": "Our sums over the same levels, in r²SCAN without spin, by our plane-wave PAW DFT code, each broadened by exp(−x²/s²) with s = 0.15 eV, and counting both spins.", "known_error": "It wasn't checked against measurements. A measured Sommerfeld coefficient is larger than the bare one, by the electrons' coupling to vibrations and spins.", "at_the_fermi_level_per_ev_and_atom": 0.41}, "run_times": ["r²SCAN ground state and Kubo–Greenwood sums in our DFT code (100 atoms): 122 s on 16 vCPUs (AMD EPYC)."]}